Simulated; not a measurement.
{"formula": "Li3Zn2SbO6", "space_group": "C2/m", "property": "large polarons", "method": {"name": "r²SCAN, by Fröhlich's model and Feynman's solution of it, from the band masses, the Born charges and the vibrations at Γ", "program": "dft", "known_error": "In our tests on six simple semiconductors and halides, the electrons' coupling lay within 20% of the value that follows from measurements in five (listed by Devreese, arXiv:cond-mat/0004497) and was half of it in CuCl (whose measured phonon we took from memory), and holes, edges of d or f bands and compounds of Pb, Bi or Po weren't tested."}, "notes": ["Spin–orbit coupling is left out. Where an edge is made of the levels of Sb, other than s levels, it can change that carrier's mass severalfold, and the other values change with the mass.", "Masses are in electron masses, at the polar phonons' energy from each band edge, and α is the Fröhlich coupling. The model leaves out short-range forces, which can trap a carrier whatever its α.", "Here k is in the reciprocal vectors of the cell that is given.", "The remaining notes are on the crystal's structure and ground state.", "The gap in r²SCAN is typically 20 to 30% too narrow, by our tests."], "structure": {"cell": {"a": 5.246, "b": 9.035, "c": 5.181, "beta": 110.21}, "sites": [["Li", "2a", 0, 0, 0], ["Li", "4g", 0, 0.329, 0], ["Zn", "4h", 0, 0.1664, 0.5], ["Sb", "2d", 0, 0.5, 0.5], ["O", "4i", 0.263, 0, 0.7284], ["O", "8j", 0.235, 0.3425, 0.7356]], "relaxed_in": "r²SCAN", "starting_structure": "a calculated one from the Materials Project"}, "values": {"electron_frohlich_coupling": 2.14, "electron_polaron_binding_meV": 151, "electron_polaron_mass_m_e": 0.65, "hole_frohlich_coupling": null, "hole_polaron_binding_meV": null, "hole_polaron_mass_m_e": null, "mean_longitudinal_polar_phonon_meV": 68}, "ground_state": {"method": "r²SCAN", "program": "dft", "energy_above_hull_meV_per_atom": 13, "magnetic_order": "none"}, "notes_on_the_results": {"notes": ["ε∞ is 3.57 and ε₀ is 19.0, and 1/ε∞ − 1/ε₀, as a mean over directions, is 0.227. The longitudinal polar modes that screen most lie between 59 and 84 meV.", "Electrons, at Γ: the conductivity mass is 0.43, and α uses ⟨√m⟩² = 0.43. Summed over the polar modes, α is 2.14, and with a mean phonon of 68 meV the length √(ħ/2mω) is 11.4 Å. The polaron is bound by 151 meV, and its mass is 0.65.", "Holes, at a point near k = (0.37, 0.01, −0.62): the conductivity mass is 1.7, and α uses ⟨√m⟩² = 1.8. Summed over the polar modes, α is 4.42, and with a mean phonon of 68 meV the length √(ħ/2mω) is 5.5 Å. The polaron is bound by 322 meV, and its mass is 5.7. So heavy a carrier, with so short a length, may really be a small polaron, which this model doesn't describe. None of these numbers for the holes counts as a value, since in r²SCAN another valley at the zone-boundary point k = (0, 1, 0), or a flat stretch of the band, lies within 0.05 eV of their edge, and the model leaves that out."]}, "run_times": {"this_property": ["r²SCAN DFPT Γ-point phonons, permittivity and Born charges with their ground state (12 atoms, 100 k-points, further k-points of its own for the field's response): 21 s on 16 vCPUs (AMD EPYC).", "r²SCAN single point with band energies, 4 runs (12 atoms, 100 k-points): from 6 s (bands at 17 k-points) to 9 s (bands at 22 k-points) on 4 vCPUs (AMD EPYC), summing to 32 s.", "r²SCAN single point with band energies (12 atoms, 100 k-points, bands at 392 k-points): 6 s on 16 vCPUs (AMD EPYC).", "Together these used 9.3 vCPU-minutes."]}}